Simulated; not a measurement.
{"formula": "Sc3TiAl4", "space_group": "P4/mmm", "property": "relaxed structure and formation energy", "method": {"name": "r²SCAN", "program": "dft", "known_error": "On alloys and other crystals with few anions or none in our tests, it missed measured formation enthalpies by 0.05 eV per atom and volumes by 1.5% on average. Its competing phases and elements may have used any of our builds. Put on one zero, their energies agreed within 0.13 meV per atom in nine of ten, but about one magnetic run in fifty ended in another state."}, "notes": ["A learned potential took the relaxation's first steps, and DFT finished it. No distortion of lower symmetry was looked for, except any that an order of spins or orbitals brings, so the crystal may be unstable against one.", "The hull is built from a list of measured and predicted phases of these elements, in the same method. Most of those were relaxed by a learned potential and then loosely by DFT, which in a few left the potential's cell as it was.", "In our tests the cohesive energies of 22 transition metals missed by 0.4 eV per atom on average, and a compound carries its elements' errors in proportion.", "The states at the Fermi level are averaged over about 0.1 eV.", "A label such as Sc1 counts that element's sites, in the structure's order.", "The formation energy is relative to hcp Sc (ferromagnetic in r²SCAN, unlike the real metal; the moments lower that metal by about 40 meV per Sc atom), ω-Ti (lower in r²SCAN than its usual form) and fcc Al.", "Our list of phases has no other structure of this formula, so none was compared.", "r²SCAN can give a metal moments that are too large, or that the real one lacks, and can choose the wrong order."], "caution": "Some of these results are doubtful; see the notes after them.", "values": {"formation_energy_eV_per_atom": -0.435, "energy_above_hull_meV_per_atom": 35, "cohesive_energy_eV_per_atom": 4.33, "band_gap_eV": 0.0, "states_at_fermi_level_per_eV_per_atom": 0.34, "unenhanced_sommerfeld_coefficient_mJ_per_K2_per_mol_of_atoms": 0.8, "density_g_per_cm3": 3.28, "volume_Å3_per_atom": 18.41, "magnetic_order": "ferromagnetic", "kind_of_order_is_decided_in_this_method": false, "net_moment_μB_per_formula_unit": 0.87, "dimensions_of_bonding": 3, "is_polar": false, "nearest_neighbours_Å": {"Ti–Al": 2.76, "Sc–Al": 2.91}, "neighbours": {"Sc1": "8 Al at 2.92 Å and 6 Sc (4 at 3.36 and 2 at 3.38 Å)", "Sc2": "8 Al (4 at 2.91 and 4 at 2.94 Å), 1 Ti at 3.14 Å and 5 Sc (4 at 3.36 and 1 at 3.38 Å)", "Ti": "8 Al at 2.76 Å, 2 Sc at 3.14 Å and 4 Ti at 3.36 Å", "Al1": "8 Sc (4 at 2.91 and 4 at 2.92 Å) [cube]", "Al2": "4 Ti at 2.76 Å, 1 Al at 2.82 Å and 4 Sc at 2.94 Å"}, "lowest_mixture_of_other_formulas": [{"formula": "ScAl", "space_group": "Pbam", "share_of_atoms": 0.75, "formation_energy_eV_per_atom": -0.479, "structure_is_from": "OQMD"}, {"formula": "TiAl", "space_group": "P4/mmm", "share_of_atoms": 0.25, "formation_energy_eV_per_atom": -0.444, "structure_is_from": "the Materials Project"}], "energy_above_that_mixture_meV_per_atom": 35}, "structure": {"cell": {"a": 3.359, "c": 13.051}, "sites": [["Sc", "1a", 0, 0, 0], ["Sc", "2g", 0, 0, 0.2591], ["Ti", "1b", 0, 0, 0.5], ["Al", "2h", 0.5, 0.5, 0.1297], ["Al", "2h", 0.5, 0.5, 0.392]], "relaxed_in": "r²SCAN", "before_relaxation": {"source": "a calculated one from the Alexandria database", "space_group": "P4/mmm", "cell": {"a": 3.373, "c": 13.002}, "sites": [["Sc", "1a", 0, 0, 0], ["Sc", "2g", 0, 0, 0.2589], ["Ti", "1b", 0, 0, 0.5], ["Al", "2h", 0.5, 0.5, 0.1296], ["Al", "2h", 0.5, 0.5, 0.3917]]}}, "notes_on_the_results": {"notes": ["The magnetic order is undecided, since the lowest states are too close to rank with confidence."]}, "run_times": {"relaxation_and_ground_state": ["The learned potential PET-MAD, first guess at the structure, which DFT may not use (8 atoms): 13 s on 4 vCPUs (AMD EPYC).", "r²SCAN single point, 7 runs: from 7 s (8 atoms, 256 k-points, light settings) to 23 s (16 atoms, 128 k-points, spin-polarised, light settings) on 4 vCPUs (AMD EPYC), summing to 1.8 min.", "r²SCAN single point, 3 runs (spin-polarised): from 9 s (16 atoms, 288 k-points) to 39 s (32 atoms, 64 k-points, light settings) on 16 vCPUs (AMD EPYC), summing to 73 s.", "r²SCAN relaxation (8 atoms, 256 k-points, spin-polarised, 5 steps): 12 s on 16 vCPUs (AMD EPYC).", "r²SCAN single point, 2 runs (16 atoms, 128 k-points, spin-polarised, light settings): 42 to 48 s each on 16 vCPUs (AMD EPYC).", "r²SCAN single point with band energies (8 atoms, 576 k-points, bands at 169 k-points, spin-polarised): 13 s on 16 vCPUs (AMD EPYC).", "Together these used 58 vCPU-minutes."]}}